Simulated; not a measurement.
{"formula": "Na5PuO6", "space_group": "C2/m", "property": "refractive index and optical absorption", "method": {"name": "r²SCAN by independent particles, moved to HSE06's gap, without excitons, local fields, phonons or spin–orbit coupling", "program": "dft", "known_error": "We have no test on magnets, and in our tests on 54 other crystals with direct gaps over 1.2 eV, it missed the refractive index measured below the gap by 3% on average."}, "notes": ["Spin–orbit coupling, which is left out, splits a partly filled f shell, and may change the gap and this spectrum markedly.", "The onsets share the error of HSE06's gap. We have no test on such magnets, and in our tests on four magnetic dioxides of actinides HSE06 missed the measured gap by 0.3 eV on average.", "Coordinates of k are in the reciprocal axes of the conventional cell.", "The remaining notes are on the crystal's structure and ground state.", "A partly filled 5f shell has several states in r²SCAN, and a calculation can end in one that is up to 0.1 eV per atom above the lowest, with another gap and another ranking of the magnetic orders.", "r²SCAN puts the filled 5f levels of plutonium too high and the empty ones too low, so the real gap may be much wider than r²SCAN's, as it was by 1.5 to 2 eV in our tests of three dioxides.", "With spin–orbit coupling a gap in r²SCAN is usually too narrow, so it needn't be nearer the real one than the gap without.", "r²SCAN can choose the wrong magnetic order, or give one to a crystal that really has none."], "caution": "The crystal's structure or ground state is in some doubt; see the notes after the results.", "values": {"refractive_index_at_long_wavelengths": 1.94, "electronic_permittivity": 3.77, "refractive_index_at_589_nm": 2.03, "refractive_index_at_589_nm_by_polarisation": {"at 24° from a": 2.02, "along b": 2.03, "at 44° from c": 2.04}, "birefringence_at_long_wavelengths": 0.009, "birefringence_at_589_nm": 0.013, "abbe_number": 13, "onset_of_direct_absorption_at_1_per_μm_eV": 3.58, "onset_above_band_gap_eV": 0.19, "onset_of_direct_absorption_at_10_per_μm_eV": 3.7, "direct_absorption_at_589_nm_per_μm": 0, "efficiency_of_an_ideal_solar_cell_0.5_μm_thick_by_direct_absorption_percent": 1.0}, "structure": {"cell": {"a": 5.769, "b": 9.918, "c": 5.698, "beta": 110.42}, "sites": [["Na", "2a", 0, 0, 0], ["Na", "4g", 0, 0.3249, 0], ["Na", "4h", 0, 0.1669, 0.5], ["Pu", "2d", 0, 0.5, 0.5], ["O", "4i", 0.2898, 0, 0.7108], ["O", "8j", 0.218, 0.3556, 0.7234]], "relaxed_in": "r²SCAN", "starting_structure": "a calculated one from the Open Quantum Materials Database"}, "ground_state": {"method": "r²SCAN", "program": "dft", "energy_above_hull_meV_per_atom": 0, "magnetic_order": "ferromagnetic", "kind_of_order_is_decided_in_this_method": false}, "notes_on_the_results": {"notes": ["Every transition is moved up by 1.18 eV, which makes the least direct gap 3.47 eV, as in HSE06. The band gap in HSE06 is 3.39 eV, and without a phonon or the flip of a spin nothing is absorbed between the two.", "The transition across r²SCAN's least direct gap, at the zone-boundary point k = (0, 0, 0.5), is forbidden or nearly so: its Kane energy 2|p|²/m is under 0.01 eV. The first transition at that point whose mean Kane energy is 1 eV or more lies 2.10 eV higher.", "The polarisations' onsets lie close together: their spread, from where one reaches 1 per μm to where all do, is 0.07 eV.", "Up to 10 eV, the mean ε₂, smoothed, has peaks of 5.3 at 4.0 eV, 1.1 at 5.2 eV and 6.4 at 6.9 eV.", "In a magnet one shift for all transitions is crude, and those within an ion's own shell, which colour many such crystals, are missing. With Pu, spin–orbit coupling could lower the edge by as much as 1.2 eV. If p, d or f levels of Pu form a band edge, spin–orbit coupling mixes them, which can brighten a weak or forbidden transition, though not one that parity forbids. r²SCAN misplaces the f levels of Pu, so the transitions from or to them are unreliable.", "The remaining notes are on the crystal's structure and ground state.", "The ground state's moments on plutonium are the spins alone, without the orbital moments that spin–orbit coupling brings. The real moments on plutonium, and their order, may be quite different, or they may vanish.", "The magnetic order is undecided, since the lowest states are too close to rank with confidence.", "The gap depends on the order: in r²SCAN and on the same k-points, another state, with opposed spins and no net moment, has a gap that is 0.07 eV wider."]}, "run_times": {"this_property": ["HSE06 single point with band energies, 2 runs (12 atoms, 60 k-points, bands at 6 k-points, spin-polarised): 2.0 to 2.6 min each on 16 vCPUs.", "PBEsol+U single point, 2 runs (12 atoms, 3×3×3 k-mesh, spin-polarised): 4 s each on 4 vCPUs (AMD EPYC).", "PBEsol+U search for the lowest filling of the orbitals (12 atoms, 3×3×3 k-mesh, spin-polarised, light settings): 23 s on 4 vCPUs (AMD EPYC).", "r²SCAN single point with independent-particle optics, 2 runs (12 atoms, 294 k-points, spin-polarised): 26 s (1 k-point for the optics, 30 empty bands) and 4.7 min (47 empty bands) on 16 vCPUs (AMD EPYC).", "Together these used 2.6 vCPU-hours."]}}